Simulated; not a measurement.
{"formula": "Mg2SeS", "space_group": "R-3m", "property": "point defect", "of": {"defect": "interstitial Mg"}, "method": {"name": "r²SCAN supercell at one k-point, searched from several starting structures in PBEsol, corrected for its size, and set against HSE06's band edges", "program": "VASP 6.6.1, with our DFT code for the band edges and the permittivity, and pydefect 0.10.1 for the correction"}, "notes": ["Charges from +2 to −4 were calculated, in a supercell of 48 atoms whose images lie 10.0 Å apart. There, at one mean-value k-point, away from Γ, VASP relaxed 15 defect structures with PBEsol, and then, with r²SCAN, the best at each charge that the defect held. A relaxation stops, often at its first step in the second functional, once it is predicted to gain under 4 meV more in the first or 8 meV in the second, and that gain is counted. One that runs out of steps may have up to 50 meV left. The size correction (after Kumagai and Oba) uses a static permittivity of 15.9 to 16.1 by axis.", "Aligned by the mean electrostatic potential, HSE06's valence-band top lies 0.35 eV below r²SCAN's, and its conduction-band bottom 0.08 eV below r²SCAN's, whose gap is 2.62 eV with the supercell's settings. Unless it is said below, a deep level stays put while those edges move, so its depth changes by that edge's shift.", "Only its likeliest places were calculated, so a lower one may have been missed. Only the nearest neighbours are listed, so longer bonds may be left out. HSE06 often makes so wide a gap too narrow, by a few tenths of an eV or, in the widest, by over 2 eV, so levels may lie further from one edge or both than is given, and one just inside the true gap may be missed. The edges' error also passes into the formation energies of charged states, and of those with a shallow or localised carrier.", "The remaining notes are on the crystal's structure and ground state.", "The gap in r²SCAN is typically 20 to 30% too narrow, by our tests."], "caution": "Some of these results are doubtful; see the notes after them.", "values": {"host_band_gap_eV": 2.89, "stable_charges": [2, 1, 0], "further_charges_may_be_stable": true, "transition_levels": [{"charges": "+2/+1", "above_valence_band_eV": 2.7, "below_conduction_band_eV": 0.19}, {"charges": "+1/0", "above_valence_band_eV": null, "below_conduction_band_eV": null}], "formation_energy_with_fermi_level_at_valence_band_top_eV": {"+2": -1.11, "+1": 1.59, "0": null}, "formation_energy_with_fermi_level_in_mid_gap_eV": 1.78, "growth_for_these_energies": {"favours_the_defect": "most", "chemical_potentials_from_elements_at_0_K_eV": {"Mg": 0.0}, "in_equilibrium_with": ["the phases into which the crystal would decompose, in its place", "elemental Mg"]}, "opposite_growth": {"chemical_potentials_from_elements_at_0_K_eV": {"Mg": -2.91}, "in_equilibrium_with": ["the phases into which the crystal would decompose, in its place", "solid MgSe from the Materials Project", "solid MgSe₂ from the Materials Project"], "adds_to_formation_energy_eV": 2.91}, "unpaired_electrons": {"+2": 0, "+1": 1}}, "structure": {"cell": {"a": 3.775, "c": 18.497}, "sites": [["Mg", "6c", 0, 0, 0.2469], ["Se", "3a", 0, 0, 0], ["S", "3b", 0, 0, 0.5]], "relaxed_in": "r²SCAN", "starting_structure": "a calculated one from the Alexandria database"}, "ground_state": {"method": "r²SCAN", "program": "our DFT code", "energy_above_hull_meV_per_atom": 19, "magnetic_order": "none"}, "notes_on_the_results": {"notes": ["The level (+1/0) isn't given: a further electron may well be held like the one before it, but this method can't show how deeply. It isn't known whether the defect can turn negative. At a charge of +1 the electron has a wide orbital made of the band's own states, so that electron's energy is counted from the conduction-band bottom, and moves with it from r²SCAN to HSE06.", "At a charge of +2, it has 1 S at 2.31 Å, 3 Se at 2.38 Å and 3 Mg at 2.78 Å. At a charge of +1, with one unpaired electron, it has 1 S at 2.36 Å, 3 Se at 2.40 to 2.42 Å and 4 Mg at 2.75 to 2.80 Å.", "These energies put the crystal 19 meV per atom above its competing phases of other formulas, which is within the functional's error, so it is taken as level with them, which narrows the chemical potentials' range or fixes them.", "The following capture's numbers are only for information, and aren't settled, since a carrier has a wide orbital, which so small a cell confines. At a charge of +1 the defect can capture a hole from the valence-band top, which frees 2.70 eV. The atoms then move, by 1.4 amu^½ Å in mass-weighted distance, and give 0.28 eV to phonons, so the emission peaks at 2.42 eV. Of that relaxation, 0.19 eV is the correction for the cell's size, mostly for the ions' polarisation beyond it. The motion and its forces are only those within the cell. By the forces that set off that motion, the phonons' mean energy is 35 meV, and so the Huang–Rhys factor is 8.2. That makes the band 0.23 eV wide at half its height in the cold, and 0.31 eV at 300 K. The two states' parabolas cross 5.1 eV up, which is the classical barrier to capture without light. Any error in HSE06's gap passes into these energies.", "These further numbers aren't settled. By r²SCAN's own states, at +2, +1, 0, −1, −2 and −3, (+1/0) lies 0.12 eV inside the conduction band. A carrier in a wide orbital is counted from its band edge there, and moves with it from r²SCAN to HSE06. The energy of so spread an electron depends on the cell. At its one k-point, the perfect crystal's lowest empty level lies 0.57 eV above the conduction-band bottom.", "These numbers aren't settled, and are only for information. With the Fermi level at the valence-band top, the formation energy came out at 4.47 eV or less at a charge of 0. A bound isn't a run's energy, but that of the next charge with a weakly bound carrier added.", "With the Fermi level at the valence-band top, the formation energy is 7.81 eV at a charge of −1 and 11.38 eV at −2. By these runs those charges are never stable, and in a larger cell the defect may not keep them.", "With the Fermi level less than 0.56 eV above the valence-band top its energy is below zero, so it would form until it had pushed the Fermi level back."], "on_the_method": {"known_error": "This sort of defect wasn't checked systematically, but donors' levels deeper than 0.1 eV were 0.4 eV from measured ones on average, and anion vacancies' 0.6 eV; formation energies were 0.5 eV off for Schottky and Frenkel pairs, nearly all in halides, and a like calculation of neutral oxygen vacancies was 0.8 eV off."}}, "run_times": {"this_property": ["Our DFT code, r²SCAN single point (4 atoms, 108 k-points): 4 s on 4 vCPUs (Intel Xeon).", "Our DFT code, HSE06 single point (4 atoms, 108 k-points): 10 s on 16 vCPUs (Intel Xeon).", "Our DFT code, r²SCAN single point with band energies (4 atoms, 256 k-points, bands at 4 k-points): 6 s on 4 vCPUs (Intel Xeon).", "Our DFT code, r²SCAN DFPT Γ-point phonons, permittivity and Born charges with their ground state (4 atoms, 108 k-points, further k-points of its own for the field's response): 18 s on 4 vCPUs (AMD EPYC).", "pydefect, finite-size charge corrections, 21 runs: 1 to 3 s each on 4 vCPUs (AMD EPYC), summing to 52 s.", "Its runs, timed or not, include those on the perfect crystal, and any on an element, but not those behind its hull of competing phases."]}}